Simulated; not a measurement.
{"formula": "FrRb3At4", "space_group": "Cmmm", "property": "electric field gradients and quadrupole couplings", "method": {"name": "r²SCAN+rVV10", "program": "dft", "known_error": "In our tests on 74 crystals, 83 quadrupole couplings of various elements lay typically 10% from the measured ones, and within 25% four times in five, though small ones can be far off."}, "notes": ["The gradients are for atoms at rest. Vzz is the tensor's principal value of largest size. A coupling is the size of eQVzz/h, for the isotope's tabulated quadrupole moment Q (Stone, IAEA, INDC(NDS)-0833, 2021). A site's number counts its element's sites in the structure's order.", "Spin–orbit coupling is left out, which can move the gradients at and beside At. In our tests it moved some heavy elements' by next to nothing, and Bi's in Bi₂Se₃ by over half.", "We haven't compared a gradient at Fr, At1 and At2 with measurement, so the known error doesn't cover it.", "The remaining notes are on the crystal's structure and ground state.", "Nearly all the compounds of At and Fr from which the hull is built are copies of like elements' compounds, so a missing competing phase is likelier than usual.", "Spin–orbit coupling, left out unless a result names it, is strong in At. In our r²SCAN tests it raised four astatides' formation energies by 0.2 eV per At atom, lowered KAtF₄'s by as much, and narrowed the astatides' gaps by up to 0.9 eV.", "The gap in r²SCAN+rVV10 is typically 20 to 30% too narrow, by our tests.", "With spin–orbit coupling a gap in r²SCAN+rVV10 is usually too narrow, so it needn't be nearer the real one than the gap without."], "caution": "Some of these results are doubtful; see the notes after them.", "structure": {"cell": {"a": 10.786, "b": 15.213, "c": 5.363}, "sites": [["Fr", "2a", 0, 0, 0], ["Rb", "2b", 0.5, 0, 0], ["Rb", "4f", 0.25, 0.25, 0.5], ["At", "4h", 0.2639, 0, 0.5], ["At", "4i", 0, 0.2567, 0]], "relaxed_in": "r²SCAN+rVV10", "starting_structure": "a guess, made by putting other elements into another crystal's structure, with its cell estimated from like compounds, by learned potentials and a fit to DFT's volumes"}, "values": {"sites": {"Fr": {"Vzz_1e21_V_per_m2": 2.54, "asymmetry": 0.83}, "Rb1": {"Vzz_1e21_V_per_m2": -0.41, "asymmetry": 0.76, "Vzz_axis": "along c", "isotope": "87Rb", "quadrupole_coupling_size_MHz": 1.33, "highest_NQR_line_MHz": 0.728}, "Rb2": {"Vzz_1e21_V_per_m2": -0.57, "asymmetry": 0.86, "Vzz_axis": "at 44° to its shortest bond (to At)", "isotope": "87Rb", "quadrupole_coupling_size_MHz": 1.83, "highest_NQR_line_MHz": 1.02}, "At1": {"Vzz_1e21_V_per_m2": 6.29, "asymmetry": 0.07}, "At2": {"Vzz_1e21_V_per_m2": -6.24, "asymmetry": 0.12}}}, "ground_state": {"method": "r²SCAN+rVV10", "program": "dft", "energy_above_hull_meV_per_atom": 22, "magnetic_order": "none"}, "notes_on_the_results": {"notes": ["Where the asymmetry is near 1, Vzz's sign and axis say little."]}, "run_times": {"this_property": ["r²SCAN+rVV10 single point with electric field gradients (8 atoms, 96 k-points): 60 s on 4 vCPUs (Intel Xeon)."]}}